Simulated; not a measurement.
{"formula": "VZn5", "space_group": "Cmmm", "property": "core-level shift in X-ray photoemission", "of": {"line": "Zn 2p", "reference": "zinc, in space group 194"}, "method": {"name": "r²SCAN without spin–orbit coupling, with a core electron lifted to the Fermi level on one atom in a supercell of 36 atoms, and the valence electrons relaxed (ΔSCF). Our own script subtracts the reference crystal's result", "program": "VASP 6.6.1", "known_error": "Our only tests on magnets were ten lines of Fe, Co, Ni, NiO, Co₃Sn₂S₂, CuBi₂O₄ and VN (to which r²SCAN gives moments), of which divalent Cu's lay 1.5 eV below the measured one, and the others from 0.7 below to 0.4 above, while in ionic oxides without moments most lines were about 1 eV too high."}, "notes": ["The sites of Zn are numbered as the structure lists them, and a value without a site is the mean over its atoms.", "A positive shift is a higher binding energy than the reference's. The initial-state part is from the level's depth in the ground state, and the screening part is positive where the hole is screened less well than in the reference. Satellites, vibrations and surfaces are left out.", "The level's depth is from the crystal's own cell, and the screening part from two runs of the supercell with the same settings, with the hole and without. There the hole's atom is a species of its own, and the others may have softer PAW files.", "The reference was calculated at its measured structure.", "The remaining notes are on the crystal's structure and ground state.", "r²SCAN can give a metal moments that are too large, or that the real one lacks, and can choose the wrong order."], "structure": {"cell": {"a": 3.866, "b": 11.047, "c": 3.946}, "sites": [["V", "2a", 0, 0, 0], ["Zn", "2c", 0.5, 0, 0.5], ["Zn", "4i", 0, 0.3272, 0], ["Zn", "4j", 0, 0.1648, 0.5]], "relaxed_in": "r²SCAN", "starting_structure": "a calculated one from the Alexandria database"}, "values": {"binding_energy_from_the_fermi_level_eV": 1021.82, "binding_energy_shift_eV": 0.02, "initial_state_part_eV": 0.09, "screening_part_eV": -0.07, "binding_energy_from_the_fermi_level_by_site_eV": {"Zn1": 1021.71, "Zn2": 1021.88, "Zn3": 1021.82}, "binding_energy_shift_by_site_eV": {"Zn1": -0.09, "Zn2": 0.08, "Zn3": 0.02}, "initial_state_part_by_site_eV": {"Zn1": -0.04, "Zn2": 0.14, "Zn3": 0.12}, "screening_part_by_site_eV": {"Zn1": -0.05, "Zn2": -0.06, "Zn3": -0.1}, "counted_from": "the Fermi level", "reference_counted_from": "the Fermi level"}, "ground_state": {"method": "r²SCAN", "program": "our DFT code", "energy_above_hull_meV_per_atom": 24, "magnetic_order": "antiferromagnetic"}, "notes_on_the_results": {"notes": ["The spins were started in the crystal's antiferromagnetic order. The reference, zinc, is calculated with no moments allowed, so any shift includes what the moments themselves do."]}, "run_times": {"this_property": ["VASP, r²SCAN ground state with its core levels, 2 runs: 24 s (2 atoms, 8,750 k-points) and 11 min (12 atoms, 540 k-points, spin-polarised) on 16 vCPUs (AMD EPYC).", "VASP, r²SCAN ΔSCF core-level binding energy from a ground state and a core-hole run, 4 runs (36 atoms): from 4.3 min (4×4×4 k-mesh) to 20 min (45 k-points, spin-polarised) on 16 vCPUs (AMD EPYC), summing to 55 min.", "Together these used 18 vCPU-hours.", "Its runs, timed or not, include those on its reference."]}}